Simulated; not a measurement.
{"formula": "CaPt3O6", "space_group": "Cmmm", "property": "refractive index and optical absorption", "method": {"name": "r²SCAN by independent particles, moved to HSE06's gap, without excitons, local fields, phonons or spin–orbit coupling", "program": "dft", "known_error": "In our tests on 54 crystals with direct gaps over 1.2 eV, it missed the refractive index measured below the gap by 3% on average, while Abbe numbers were about a quarter too high, and absorption near the edge was often only half the measured."}, "notes": ["The onsets share the error of HSE06's gap. We have no test on such crystals, and in our tests on nine compounds of Pd, Pt or Ir without moments, none an oxide, fluoride or chloride, HSE06 missed the measured gap by 0.3 eV on average, either way.", "Coordinates of k are in the reciprocal axes of the conventional cell."], "caution": "Some of these results are doubtful; see the notes after them.", "structure": {"cell": {"a": 7.228, "b": 10.181, "c": 3.228}, "sites": [["Ca", "2a", 0, 0, 0], ["Pt", "2b", 0.5, 0, 0], ["Pt", "4f", 0.25, 0.25, 0.5], ["O", "4j", 0, 0.1625, 0.5], ["O", "8p", 0.2059, 0.3699, 0]], "relaxed_in": "r²SCAN", "starting_structure": "a calculated one, made by putting other elements into a structure from the Materials Project or the Crystallography Open Database and relaxing it with the learned potential PET-OMat"}, "values": {"refractive_index_at_long_wavelengths": 3.02, "electronic_permittivity": 9.1, "refractive_index_at_589_nm": 3.42, "refractive_index_at_589_nm_by_polarisation": {"along a": 3.33, "along b": 3.54, "along c": 3.41}, "birefringence_at_long_wavelengths": 0.462, "birefringence_at_589_nm": 0.21, "abbe_number": null, "onset_of_direct_absorption_at_1_per_μm_eV": 1.39, "onset_above_band_gap_eV": 0.28, "onset_of_direct_absorption_at_10_per_μm_eV": 1.62, "direct_absorption_at_589_nm_per_μm": 4.7, "efficiency_of_an_ideal_solar_cell_0.5_μm_thick_by_direct_absorption_percent": 25.5}, "ground_state": {"method": "r²SCAN", "program": "dft", "energy_above_hull_meV_per_atom": 0, "magnetic_order": "none"}, "notes_on_the_results": {"notes": ["Every transition is moved up by 0.80 eV, which makes the least direct gap 1.11 eV, as in HSE06. That is also its band gap.", "The transition across r²SCAN's least direct gap, at the zone-boundary point k = (0, 1, 0.5), is forbidden or nearly so: its Kane energy 2|p|²/m is under 0.01 eV. No transition at that point up to 3.0 eV higher has a mean Kane energy of 1 eV.", "Some polarisation reaches 1 per μm at 1.35 eV, and each has done so by 1.64 eV. But they don't all reach it at once until 1.96 eV. By axis, it is first reached at 1.52 eV along a, 1.63 eV along b and 1.35 eV along c.", "Up to 8 eV, the mean ε₂, smoothed, has 5 peaks, of which the lowest in energy and the most prominent are 4.4 at 1.7 eV, 6.1 at 2.3 eV, 8.6 at 3.4 eV and 6.4 at 6.9 eV.", "Light of 589 nm lies above the direct gap, so the index there is the real part of a complex one, which we haven't tested and which can change fast with the wavelength. The mean index rises by 0.0455 from 656 to 486 nm, for an Abbe number of 53.7, which doesn't count, since the crystal absorbs at or near those wavelengths.", "Sunlight (AM1.5G) offers 44.1 mA/cm² above the band gap of 1.11 eV, of which a film 500 nm thick on a mirror, with no reflection at its front, absorbs 34.3. With only the radiative loss of a perfect absorber with that gap, a film's efficiency would be 25.5%. That is as uncertain as the absorption near the edge.", "The shift exceeds the gap that it corrects, so the strength of the absorption near the edge is uncertain. If p, d or f levels of Pt form a band edge, spin–orbit coupling mixes them, which can brighten a weak or forbidden transition, though not one that parity forbids, and can shrink the spread between polarisations.", "Spin–orbit coupling, which is left out, narrows the least direct gap by 0.08 eV, and may move the onsets by as much.", "The remaining notes are on the crystal's structure and ground state.", "In r²SCAN, a gap as narrow as this crystal's is often half the real one, or less."]}, "run_times": {"this_property": ["HSE06 single point with band energies (10 atoms, 150 k-points, bands at 4 k-points): 15 s on 16 vCPUs (AMD EPYC).", "r²SCAN single point with independent-particle optics, 2 runs (10 atoms, 288 k-points): 15 s (1 k-point for the optics, 32 empty bands) and 5.9 min (48 empty bands) on 4 vCPUs (AMD EPYC).", "Together these used 29 vCPU-minutes."]}}